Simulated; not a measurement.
{"material": "Y₃Si₅ on InP(001)", "family": "semiconductors under one contact", "design": {"semiconductor": "InP", "face": "(001)", "contact": "Y3Si5"}, "name": "Y₃Si₅ on InP(001)", "semiconductor": "InP", "semiconductor_face": "(001)", "contact": "Y3Si5", "contact_structure": "AlB₂ type with ordered vacancies", "contact_space_group": "P-62m", "spin": "none, so any magnetic order is left out", "terminating_element": null, "segregated_element": null, "method": "Periodic cells of alternating semiconductor and contact, each with two interfaces and its own orientation of the contact, which takes the strain. The learned potential PET-MAD chose each cell's endings and arrangement. Our DFT code then relaxed all but the semiconductor's middle in r²SCAN (PAW, 480 eV). A barrier joins r²SCAN's Fermi level to the bulk's HSE06 band edges through the electrostatic potential in that middle, with spin–orbit coupling in the valence edge. It and the interface energy are means of the cell's two interfaces. The interface energy is against the bulk semiconductor and the strained contact, whose strain energy is the learned potential's, at the chemical potentials given, which are in the middle of any range that is left free, and against the pure element for any added atoms. That with no reservoir has each cell at the potentials that favour it least, of those that the two crystals allow. A relaxation has settled once its forces are under 0.12 eV/Å and the next step promises under 0.03 eV, or once they are under 0.35 eV/Å and two steps have gained under 0.03 eV.", "check_against_measurements": {"summary": "The calculated electron barriers were compared with 84 published values, for cleanly laid metals and a few silicides on 16 semiconductors, and their difference between two semiconductors under one contact was 0.42 eV off (root mean square), or 0.38 eV without two partly finished cases. Diamond, SiC, GaN and ZnO were then set aside, as their barriers had been 0.6 to 1.2 eV off in separate checks of changing the contact, and on the other eleven it was 0.30 eV off, against 0.58 eV for predicting none, with barriers that were 0.16 eV too low on average, and nearly 0.4 eV on ZnS, ZnTe and CdTe. The difference between two contacts on one III–V crystal was worse than predicting none, and so was that between two nitrides or other such compounds on Si or Ge. On Ge, counting a later comparison, six of the seven contacts that were calculated under 0.35 eV measure 0.49 to 0.60. The ordered alloys, InAs, GaSb, AlSb, AlP, BP, BAs, BeTe, CdSe, the polar faces of CdS, compound contacts on any of these but Si and Ge, hole barriers, interface energies and the effect of changing the face are unchecked.", "properties": {"electron barrier": {"bar": "missed, with an error in a change of 0.42 eV, against a bar of 0.40 and 1.50 for predicting no change, once two partly finished cases are counted", "least_change_taken_as_resolved": "0.45 eV"}}, "failed": {"a barrier's change between two contacts on one III–V crystal": "an error in a change of 0.22 eV, against a bar of 0.40 and 0.17 for predicting no change", "a barrier's change between two nitrides or other such compounds on Si or Ge": "an error in a change of 0.36 eV, against a bar of 0.40 and 0.26 for predicting no change"}}, "notes": ["every interface is clean and at 0 K; the search lets the outer 3 to 4 Å of each crystal mix, which for a reactive metal can take up most or all of the contact, as that may be only 11 Å thick", "the search is short and can miss the lowest arrangement, and the barriers have no image lowering or band bending", "the k-mesh is shifted to leave out the zone's centre, so states at a band's very edge aren't sampled; a negative barrier means that the Fermi level lies in the band, and its size is rough", "VASP supplied the band edges' small steps from the k-mesh to the true extrema, and the spin–orbit shift"], "caution": "Some of these results are doubtful; see the notes after them.", "electron_barrier_eV": 0.19, "hole_barrier_eV": 1.15, "hse06_band_gap_eV": 1.34, "interface_energy_J_per_m2": -0.08, "interface_energy_with_no_reservoir_J_per_m2": 0.58, "values_are": "means over the cells", "cells_without_a_result": 0, "barrier_standard_error_eV": 0.14, "barrier_standard_error_is": "from the 0.14 eV by which such a contact's cells usually scatter", "chemical_potentials_against_the_elements_eV": {"In": -0.38, "P": -0.38, "Y": -0.96, "Si": -0.58}, "cells": [{"contact_face": "(10-10)", "contact_strains_percent": [0.3, -5.7], "area_angstrom2": 104.6, "formula": "In48P55Si48Y35", "electron_barrier_eV": 0.19, "hole_barrier_eV": 1.15, "interface_energy_J_per_m2": -0.08, "k_mesh": [4, 2, 1], "largest_force_eV_per_angstrom": 0.069, "relaxation_settled": true, "thickest_mixed_layer_angstrom": 3.0, "contact_atoms": 83, "contact_atoms_over_3.6_angstrom_from_the_semiconductors": 52, "structure_from_the_learned_potential": {"lattice_angstrom": [[8.349, 0.0, 0.0], [0.0, 12.523, 0.0], [4.068, 3.9, 41.276]], "species": ["Si", "Si", "Si", "Si", "Y", "Y", "Si", "P", "Y", "Si", "Si", "Y", "P", "Y", "Y", "Y", "Y", "Si", "Si", "P", "P", "Si", "P", "Y", "P", "P", "In", "In", "In", "In", "In", "In", "P", "P", "P", "P", "P", "P", "In", "In", "In", "In", "In", "In", "P", "P", "P", "P", "P", "P", "In", "In", "In", "In", "In", "In", "P", "P", "P", "P", "P", "P", "In", "In", "In", "In", "In", "In", "P", "P", "P", "P", "P", "P", "In", "In", "In", "In", "In", "In", "P", "P", "P", "P", "P", "P", "In", "In", "In", "In", "In", "In", "P", "P", "P", "P", "P", "P", "In", "In", "In", "In", "In", "In", "P", "P", "P", "P", "P", "P", "In", "In", "In", "In", "In", "P", "P", "P", "Y", "Y", "Si", "In", "P", "P", "P", "Y", "Y", "Y", "Y", "Si", "Si", "Si", "Si", "Si", "Y", "Y", "Si", "Si", "Si", "Si", "Y", "Y", "Si", "Si", "Si", "Si", "Y", "Y", "Y", "Y", "Si", "Si", "Si", "Si", "Si", "Si", "Si", "Si", "Si", "Si", "Si", "Si", "Y", "Y", "Y", "Y", "Y", "Y", "Y", "Y", "Si", "Si", "Si", "Si", "Si", "Si", "Si", "Si", "Y", "Y", "Y", "Y", "Si", "Si", "Si", "Si"], "cartesian_positions_angstrom": [[4.273, 6.244, -17.021], [0.085, 5.625, -15.869], [4.298, 11.913, -15.562], [0.118, 12.023, -15.615], [2.258, 1.447, -15.671], [6.313, 1.45, -15.648], [4.275, 3.712, -15.497], [0.099, 3.359, -15.574], [2.16, 7.588, -15.473], [0.09, 9.694, -15.328], [4.301, 9.606, -15.204], [6.354, 7.56, -15.368], [4.166, 6.003, -14.416], [2.072, 4.368, -13.687], [6.455, 4.46, -13.659], [2.252, 11.267, -13.58], [6.395, 11.189, -13.559], [4.28, 2.42, -13.411], [0.802, 8.806, -13.14], [6.269, 1.59, -12.864], [2.28, 1.61, -12.853], [0.577, 6.55, -12.549], [6.696, 6.962, -12.444], [4.086, 7.975, -12.525], [0.126, 10.471, -11.743], [4.281, 10.601, -11.725], [1.442, 2.042, -10.409], [6.966, 1.979, -10.404], [2.389, 6.268, -10.37], [5.498, 6.196, -10.246], [6.313, 10.362, -10.134], [2.197, 10.496, -10.108], [6.21, 4.077, -9.024], [2.058, 4.145, -8.996], [2.104, 8.323, -8.814], [6.234, 8.236, -8.79], [6.343, 0.017, -8.844], [2.113, 0.114, -8.817], [4.226, 12.568, -7.391], [4.137, 4.105, -7.459], [4.166, 8.356, -7.289], [0.039, 12.534, -7.311], [-0.039, 4.212, -7.486], [-0.0, 8.32, -7.35], [4.18, 2.094, -5.9], [4.173, 6.204, -5.931], [4.177, 10.476, -5.9], [-0.003, 2.143, -5.927], [-0.001, 6.229, -5.916], [0.003, 10.422, -5.897], [6.262, 10.436, -4.428], [6.262, 2.087, -4.428], [6.262, 6.262, -4.428], [2.087, 10.436, -4.428], [2.087, 2.087, -4.428], [2.087, 6.262, -4.428], [6.262, 0.0, -2.952], [6.262, 4.174, -2.952], [6.262, 8.349, -2.952], [2.087, 0.0, -2.952], [2.087, 4.174, -2.952], [2.087, 8.349, -2.952], [0.0, 8.349, -1.476], [0.0, 12.524, -1.476], [0.0, 4.174, -1.476], [4.174, 8.349, -1.476], [4.174, 12.524, -1.476], [4.174, 4.174, -1.476], [0.0, 10.436, 0.0], [0.0, 2.087, 0.0], [0.0, 6.262, 0.0], [4.174, 10.436, 0.0], [4.174, 2.087, 0.0], [4.174, 6.262, 0.0], [2.087, 6.262, 1.476], [2.087, 10.436, 1.476], [2.087, 2.087, 1.476], [6.262, 6.262, 1.476], [6.262, 10.436, 1.476], [6.262, 2.087, 1.476], [2.087, 8.349, 2.952], [2.087, 0.0, 2.952], [2.087, 4.174, 2.952], [6.262, 8.349, 2.952], [6.262, 0.0, 2.952], [6.262, 4.174, 2.952], [4.174, 4.174, 4.428], [4.174, 8.349, 4.428], [4.174, 12.524, 4.428], [0.0, 4.174, 4.428], [0.0, 8.349, 4.428], [0.0, 0.0, 4.428], [4.17, 6.265, 5.904], [4.173, 10.435, 5.902], [4.176, 2.086, 5.92], [-0.002, 6.283, 5.932], [0.0, 10.413, 5.931], [0.002, 2.086, 5.907], [6.27, 2.089, 7.373], [6.237, 6.326, 7.387], [6.241, 10.376, 7.384], [2.081, 2.089, 7.375], [2.104, 6.327, 7.391], [2.106, 10.373, 7.388], [6.302, 12.476, 8.827], [2.065, 12.475, 8.829], [2.053, 4.219, 8.828], [6.303, 4.219, 8.825], [2.362, 8.353, 8.995], [5.961, 8.354, 8.985], [-0.014, 8.329, 9.621], [4.18, 4.084, 10.22], [4.185, 0.079, 10.237], [0.009, 0.152, 10.339], [0.002, 4.142, 10.36], [-0.04, 10.388, 11.8], [-0.017, 6.427, 11.703], [4.145, 10.441, 11.969], [2.2, 8.293, 11.973], [6.116, 8.297, 11.963], [8.347, 2.135, 12.035], [4.174, 2.09, 12.092], [4.16, 6.187, 11.964], [6.458, 2.042, 13.317], [1.886, 2.038, 13.317], [2.124, 4.91, 13.865], [6.199, 4.91, 13.861], [2.139, 11.663, 13.882], [6.187, 11.667, 13.876], [0.001, 9.36, 13.82], [4.173, 9.398, 13.937], [4.165, 7.101, 14.009], [-0.009, 6.972, 14.0], [-0.01, 0.128, 15.628], [2.068, 8.306, 15.766], [6.264, 8.307, 15.764], [4.163, 10.412, 15.992], [4.164, 4.056, 15.856], [-0.011, 10.379, 15.911], [-0.011, 4.195, 15.811], [6.295, 2.071, 16.081], [2.038, 2.072, 16.082], [4.166, 0.164, 15.902], [4.168, 6.39, 16.243], [-0.008, 6.489, 16.542], [-0.007, 0.87, 17.887], [2.1, 11.367, 17.854], [2.14, 5.122, 17.881], [6.232, 11.367, 17.853], [6.192, 5.121, 17.88], [4.169, 8.911, 17.878], [4.167, 2.723, 17.936], [-0.006, 8.9, 17.818], [-0.008, 3.158, 17.918], [4.167, 0.193, 19.533], [4.167, 6.459, 19.525], [-0.009, 0.089, 20.07], [-0.008, 6.443, 19.342], [4.165, 10.398, 19.854], [4.166, 4.144, 19.859], [-0.009, 10.359, 19.696], [-0.007, 4.121, 20.038], [2.071, 2.091, 19.922], [2.085, 8.38, 19.923], [6.263, 2.092, 19.923], [6.248, 8.381, 19.928], [2.043, 11.536, 21.842], [2.051, 5.236, 21.702], [6.291, 11.534, 21.85], [6.288, 5.237, 21.702], [4.167, 0.988, 21.868], [4.164, 7.246, 21.801], [-0.002, 1.558, 21.996], [-0.006, 7.237, 21.668], [4.169, 3.331, 22.099], [4.166, 9.614, 22.182], [0.002, 3.887, 23.387], [-0.005, 9.517, 21.881], [2.177, 2.046, 23.922], [2.12, 8.258, 23.721], [6.16, 2.055, 23.91], [6.202, 8.253, 23.72], [4.155, 12.15, 23.889], [4.172, 5.537, 23.673], [0.0, 12.518, 23.881], [0.001, 6.222, 23.754]]}, "structure_relaxed_in_r2scan": {"lattice_angstrom": [[8.349, 0.0, 0.0], [0.0, 12.523, 0.0], [4.07, 3.898, 41.278]], "species": ["Si", "Si", "Si", "Si", "Y", "Y", "Si", "P", "Y", "Si", "Si", "Y", "P", "Y", "Y", "Y", "Y", "Si", "Si", "P", "P", "Si", "P", "Y", "P", "P", "In", "In", "In", "In", "In", "In", "P", "P", "P", "P", "P", "P", "In", "In", "In", "In", "In", "In", "P", "P", "P", "P", "P", "P", "In", "In", "In", "In", "In", "In", "P", "P", "P", "P", "P", "P", "In", "In", "In", "In", "In", "In", "P", "P", "P", "P", "P", "P", "In", "In", "In", "In", "In", "In", "P", "P", "P", "P", "P", "P", "In", "In", "In", "In", "In", "In", "P", "P", "P", "P", "P", "P", "In", "In", "In", "In", "In", "In", "P", "P", "P", "P", "P", "P", "In", "In", "In", "In", "In", "P", "P", "P", "Y", "Y", "Si", "In", "P", "P", "P", "Y", "Y", "Y", "Y", "Si", "Si", "Si", "Si", "Si", "Y", "Y", "Si", "Si", "Si", "Si", "Y", "Y", "Si", "Si", "Si", "Si", "Y", "Y", "Y", "Y", "Si", "Si", "Si", "Si", "Si", "Si", "Si", "Si", "Si", "Si", "Si", "Si", "Y", "Y", "Y", "Y", "Y", "Y", "Y", "Y", "Si", "Si", "Si", "Si", "Si", "Si", "Si", "Si", "Y", "Y", "Y", "Y", "Si", "Si", "Si", "Si"], "cartesian_positions_angstrom": [[4.27, 6.34, -17.207], [0.077, 5.619, -15.811], [4.316, 11.887, -15.471], [0.119, 11.968, -15.583], [2.256, 1.439, -15.659], [6.319, 1.442, -15.637], [4.268, 3.695, -15.407], [0.091, 3.344, -15.566], [2.186, 7.576, -15.575], [0.079, 9.624, -15.345], [4.279, 9.571, -15.271], [6.299, 7.541, -15.46], [4.123, 5.96, -14.419], [2.039, 4.353, -13.664], [6.464, 4.476, -13.655], [2.225, 11.227, -13.579], [6.432, 11.125, -13.557], [4.285, 2.425, -13.342], [0.93, 8.717, -13.121], [6.276, 1.591, -12.851], [2.286, 1.597, -12.829], [0.488, 6.502, -12.542], [6.641, 6.979, -12.449], [4.056, 7.999, -12.594], [0.154, 10.374, -11.76], [4.275, 10.623, -11.733], [1.442, 2.05, -10.387], [6.97, 1.99, -10.385], [2.38, 6.317, -10.397], [5.446, 6.236, -10.229], [6.31, 10.352, -10.159], [2.21, 10.492, -10.12], [6.206, 4.104, -9.032], [2.07, 4.173, -9.004], [2.112, 8.338, -8.79], [6.238, 8.25, -8.778], [6.338, 0.004, -8.848], [2.113, 0.107, -8.809], [4.23, 12.567, -7.395], [4.143, 4.104, -7.474], [4.175, 8.368, -7.28], [0.034, 12.531, -7.315], [-0.034, 4.232, -7.509], [0.004, 8.328, -7.353], [4.179, 2.098, -5.898], [4.174, 6.201, -5.925], [4.176, 10.486, -5.886], [-0.004, 2.155, -5.931], [-0.001, 6.235, -5.909], [0.002, 10.426, -5.886], [6.262, 10.436, -4.428], [6.262, 2.087, -4.428], [6.262, 6.262, -4.428], [2.087, 10.436, -4.428], [2.087, 2.087, -4.428], [2.087, 6.262, -4.428], [6.262, 0.0, -2.952], [6.262, 4.174, -2.952], [6.262, 8.349, -2.952], [2.087, 0.0, -2.952], [2.087, 4.174, -2.952], [2.087, 8.349, -2.952], [0.0, 8.349, -1.476], [0.0, 12.524, -1.476], [0.0, 4.174, -1.476], [4.174, 8.349, -1.476], [4.174, 12.524, -1.476], [4.174, 4.174, -1.476], [0.0, 10.436, 0.0], [0.0, 2.087, 0.0], [0.0, 6.262, 0.0], [4.174, 10.436, 0.0], [4.174, 2.087, 0.0], [4.174, 6.262, 0.0], [2.087, 6.262, 1.476], [2.087, 10.436, 1.476], [2.087, 2.087, 1.476], [6.262, 6.262, 1.476], [6.262, 10.436, 1.476], [6.262, 2.087, 1.476], [2.087, 8.349, 2.952], [2.087, 0.0, 2.952], [2.087, 4.174, 2.952], [6.262, 8.349, 2.952], [6.262, 0.0, 2.952], [6.262, 4.174, 2.952], [4.174, 4.174, 4.428], [4.174, 8.349, 4.428], [4.174, 12.524, 4.428], [0.0, 4.174, 4.428], [0.0, 8.349, 4.428], [0.0, 0.0, 4.428], [4.173, 6.262, 5.898], [4.173, 10.436, 5.892], [4.174, 2.086, 5.917], [-0.001, 6.281, 5.923], [-0.001, 10.416, 5.92], [-0.0, 2.085, 5.911], [6.265, 2.079, 7.39], [6.242, 6.33, 7.395], [6.241, 10.364, 7.386], [2.083, 2.079, 7.392], [2.104, 6.33, 7.396], [2.106, 10.364, 7.387], [6.29, 12.468, 8.838], [2.058, 12.468, 8.839], [2.048, 4.211, 8.834], [6.3, 4.211, 8.832], [2.388, 8.355, 8.976], [5.956, 8.355, 8.975], [-0.003, 8.328, 9.61], [4.175, 4.103, 10.23], [4.175, 0.015, 10.264], [-0.001, 0.09, 10.363], [-0.001, 4.126, 10.381], [-0.014, 10.31, 11.754], [-0.004, 6.422, 11.646], [4.164, 10.4, 11.956], [2.188, 8.265, 11.997], [6.15, 8.265, 11.997], [8.346, 2.09, 12.046], [4.172, 2.072, 12.07], [4.169, 6.206, 11.926], [6.449, 2.016, 13.32], [1.894, 2.017, 13.32], [2.146, 4.889, 13.874], [6.186, 4.886, 13.873], [2.129, 11.629, 13.952], [6.212, 11.629, 13.952], [0.002, 9.359, 13.818], [4.176, 9.394, 13.928], [4.166, 7.079, 13.977], [-0.01, 6.926, 13.966], [-0.004, 0.082, 15.701], [2.078, 8.303, 15.753], [6.261, 8.301, 15.753], [4.169, 10.429, 15.984], [4.167, 3.985, 15.811], [-0.01, 10.35, 15.925], [-0.009, 4.263, 15.802], [6.332, 2.057, 16.106], [2.006, 2.058, 16.106], [4.169, 0.175, 15.902], [4.171, 6.313, 16.154], [-0.004, 6.535, 16.667], [-0.007, 0.868, 17.976], [2.068, 11.35, 17.84], [2.153, 5.096, 17.87], [6.27, 11.348, 17.842], [6.187, 5.096, 17.871], [4.17, 8.897, 17.875], [4.168, 2.746, 17.916], [-0.004, 8.966, 17.893], [-0.005, 3.154, 17.908], [4.171, 0.146, 19.562], [4.169, 6.444, 19.497], [-0.009, 0.179, 20.264], [-0.005, 6.49, 19.239], [4.167, 10.37, 19.803], [4.168, 4.144, 19.862], [-0.004, 10.445, 19.748], [-0.006, 4.184, 19.977], [2.097, 2.078, 19.892], [2.09, 8.364, 19.949], [6.24, 2.079, 19.895], [6.247, 8.365, 19.956], [2.062, 11.486, 21.829], [2.016, 5.188, 21.724], [6.264, 11.483, 21.837], [6.325, 5.188, 21.727], [4.167, 0.98, 21.874], [4.168, 7.184, 21.796], [-0.0, 2.427, 21.839], [-0.004, 7.196, 21.662], [4.169, 3.322, 22.095], [4.159, 9.535, 22.056], [0.0, 4.028, 23.618], [-0.006, 9.456, 21.846], [2.163, 2.05, 23.883], [2.148, 8.255, 23.728], [6.172, 2.059, 23.877], [6.175, 8.264, 23.732], [4.142, 12.098, 23.867], [4.171, 5.49, 23.64], [-0.006, 12.618, 23.727], [0.0, 6.331, 23.806]]}}], "notes_on_the_results": {"notes": ["in cell 1 the two interfaces together are rich in the semiconductor's anions, as the search could choose among a face's endings and add atoms; a real contact with fewer to draw on could have another barrier", "in its cell the two crystals have mixed, so the interface isn't abrupt: the barrier there is that of the mixed layer found, and not of the contact's own crystal and face, and the interface energy includes the heat of that reaction, as far as this thin cell and short search let it go", "the search could add or remove atoms at the chemical potentials given, as if from a reservoir, and the interface energy includes what that gained; had the two crystals been their only source, with pure elements left over, the same cells would give 0.58 J/m², or less if those elements reacted in turn"]}, "run_times": ["structure search with the learned potential PET-MAD (186 atoms): 1,340 s on 16 vCPUs (AMD EPYC).", "r²SCAN relaxation in our DFT code (186 atoms): 310 s on 16 vCPUs (Intel Xeon).", "r²SCAN single point in our DFT code (186 atoms): 1,270 s on 16 vCPUs (Intel Xeon)."]}